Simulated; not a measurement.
{"formula": "Cu3Ga3Te4Se2", "space_group": "C2", "property": "point defect", "of": {"defect": "Te vacancy", "site": ["Te", "4c", 0.1663, 0.2633, 0.1652]}, "method": {"name": "HSE06 supercell at one k-point, with the atoms held where r²SCAN+rVV10 left them after a search in PBEsol, and corrected for its size", "program": "VASP 6.6.1, with our DFT code for the band gap and the permittivities, and pydefect 0.10.1 for the correction", "known_error": "Seven anion vacancies' levels were 0.5 eV from measured ones on average."}, "notes": ["Charges from +2 to −2 were calculated, in a supercell of 96 atoms whose images lie 11.7 Å apart. There, at one mean-value k-point, away from Γ, VASP relaxed 14 defect structures with PBEsol, and then, with r²SCAN+rVV10, the best at each charge that the defect held. A relaxation stops, often at its first step in the second functional, once it is predicted to gain under 4 meV more in the first or 8 meV in the second, and that gain is counted. One that runs out of steps may have up to 50 meV left. The size correction (after Kumagai and Oba) uses a static permittivity of 12.6 to 13.5 by axis. Of three sites it is on the one that is lowest at a charge of +2, by 0.25 and 0.26 eV in PBEsol. Its other charges were started only there, and on another site its levels may differ. Of the four sites that Te has, only three were calculated.", "Only the nearest neighbours are listed, so longer bonds may be left out.", "The remaining notes are on the crystal's structure and ground state.", "r²SCAN+rVV10 puts Cu's and Ag's filled d levels too high, so such a compound's gap is typically 0.6 to 1.1 eV too narrow, and can close.", "With spin–orbit coupling a gap in r²SCAN+rVV10 is usually too narrow, so it needn't be nearer the real one than the gap without."], "caution": "Some of these results are doubtful; see the notes after them.", "structure": {"cell": {"a": 35.382, "b": 5.875, "c": 5.86, "beta": 99.27}, "sites": [["Cu", "4c", 0.0363, 0, 0.2854], ["Cu", "4c", 0.1253, 0.5145, 0.3844], ["Cu", "4c", 0.2057, 0.5201, 0.9399], ["Ga", "4c", 0.0385, 0.498, 0.7887], ["Ga", "4c", 0.1246, 0.9961, 0.865], ["Ga", "4c", 0.2066, 0.9907, 0.4686], ["Te", "4c", 0.0812, 0.2501, 0.5629], ["Te", "4c", 0.0811, 0.7529, 0.0913], ["Te", "4c", 0.1663, 0.2633, 0.1652], ["Te", "4c", 0.2499, 0.2538, 0.7637], ["Se", "2a", 0, 0.2501, 0], ["Se", "2b", 0, 0.7478, 0.5], ["Se", "4c", 0.1649, 0.7494, 0.6637]], "relaxed_in": "r²SCAN+rVV10", "starting_structure": "a calculated one from the Materials Project"}, "values": {"host_band_gap_eV": 1.31, "stable_charges": [0, -2], "further_charges_may_be_stable": true, "transition_levels": [{"charges": "0/-2", "above_valence_band_eV": 0.97, "below_conduction_band_eV": 0.34}]}, "ground_state": {"method": "r²SCAN+rVV10", "program": "our DFT code", "energy_above_hull_meV_per_atom": 17, "magnetic_order": "none"}, "notes_on_the_results": {"notes": ["VASP then ran HSE06 on three of the defect's structures and on the perfect cell, with the atoms held. Those are the states that were stable in r²SCAN or might become so, and the hybrid hasn't tested any other charge. The valence-band top is the perfect cell's highest level, moved by r²SCAN's step from its k-point to the true top, and the gap of 1.3 eV is HSE06's by our DFT code. These values leave out spin–orbit coupling, which narrows the ground state's gap by 0.13 eV.", "As the Fermi level rises through the gap, the defect's charge seems to go from 0 to −2. (0/−2) lies 0.97 eV above the valence-band top and 0.34 eV below the conduction-band bottom. It takes more than one electron at once, but there the charge −1 lies 0.02 eV higher, so near that a negative U isn't shown. No positive state was found to be stable in the gap.", "Counting from the valence-band top, the study from r²SCAN+rVV10's energies, in the same gap, has (0/−2) at 0.88 eV.", "At a charge of 0, its 2 nearest Cu (at first 2.56 Å away) move about 0.5 Å outwards, and its 2 nearest Ga (at first 2.63 Å away) move about 0.55 Å inwards. At a charge of −2, one Cu atom nearby moves 1.1 Å towards the site, and then has 2 Ga at 2.48 to 2.93 Å, 1 Cu at 2.56 Å, 2 Te at 2.75 to 2.85 Å and 1 Se at 2.86 Å, while one other Cu atom moves 1.1 Å towards the site.", "The study in r²SCAN has these doubts, which the hybrid hasn't tested. A separate search, for the crystal's doping limits, found this defect lower, with a formation energy at the valence-band top of 2.74 eV at a charge of −1 and 3.72 eV at −2, though perhaps on another site. So a stable charge or a level may be missing or wrong here.", "The remaining notes are on the crystal's structure and ground state.", "The ground state's band edges weren't searched for again with spin–orbit coupling, so its gap with that may be too wide."]}, "run_times": {"this_property": ["Our DFT code, r²SCAN single point (24 atoms, 20 k-points): 29 s on 4 vCPUs (AMD EPYC 9R45).", "Our DFT code, r²SCAN single point (24 atoms, 80 k-points): 26 s on 16 vCPUs (AMD EPYC).", "Our DFT code, r²SCAN single point with band energies, 3 runs (24 atoms): from 54 s (35 k-points, bands at 4 k-points) to 5.1 min (42 k-points, bands at 62 k-points) on 4 vCPUs (Intel Xeon), summing to 7.1 min.", "Our DFT code, HSE06 single point with band energies (24 atoms, 25 k-points, bands at 1 k-point): 7.7 min on 32 vCPUs (Intel Xeon).", "Our DFT code, r²SCAN DFPT Γ-point phonons, permittivity and Born charges with their ground state (24 atoms, 80 k-points, further k-points of its own for the field's response): 12 min on 16 vCPUs (AMD EPYC).", "pydefect, finite-size charge corrections, 15 runs: 2 to 4 s each on 4 vCPUs, summing to 37 s.", "Its runs, timed or not, include those on the perfect crystal, and the semilocal search for the defect's structures."]}}